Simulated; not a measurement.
{"series": "Hf adatoms at steps of Ru", "what_changes": "the step", "about": "These values are gathered from the members' own records, and the series may have further members that aren't given here. A pair of members is compared in the methods that have both. The methods disagree on it if two put it in opposite orders, each by more than any stated margin, and it's otherwise too close to tell if one is within that margin. Signs are counted likewise. A percentage is null where the mean size is within the margin. Agreement between methods doesn't show that they're right.", "quantities": [{"quantity": "barrier for hopping along the step's foot, in eV", "methods_and_checks": ["Plane-wave PAW in the DFT code. Sites and paths were searched on a learned potential that was corrected to each member's first method, and were converged in every semilocal one, while any hybrid's values are single points. The steps lie only four to six rows apart, and wider terraces weren't tried. That, the slab's thinness and its k-mesh can each move a small value by a large part of itself. A barrier for hopping is the highest saddle on the lowest route that was found from the adatom's lowest site to a copy of it, less that site's energy. Against 5 measured barriers along steps, r²SCAN+rVV10's median error is 35% (0.27 eV), and against 10 measured Ehrlich–Schwoebel barriers it is 0.15 eV (120% of their mean size), with 0.68 eV the worst. PBEsol's are 39% and 136%, and RPBE's 30% and 98%. Always guessing the median measured value would err by 18% and 0.05 eV (44%), so both miss our marks. It was noticed afterwards that one measured descent probably counts from a trap at the step's brink. Counted so, r²SCAN+rVV10's median error falls to 0.10 eV (85%), which still misses. Real steps have kinks, at which descent can be easier."], "members": [{"member": "a B step (with a triangular microfacet) of Ru(0001)", "note": "Its own record lists a doubt.", "PBEsol": 0.387, "r²SCAN+rVV10": 0.39, "RPBE": 0.36}, {"member": "an A step (with a square microfacet) of Ru(0001)", "note": "Its own record lists a doubt.", "PBEsol": 0.633, "r²SCAN+rVV10": 0.641, "RPBE": 0.595}], "agreement": {"margin": 0.02, "all methods": {"on_each_member's_sign": {"agree": 2, "disagree": 0}, "on_each_pair's_order": {"agree": 1, "disagree": 0}}, "r²SCAN+rVV10 against PBEsol": {"on_each_member's_sign": {"agree": 2, "disagree": 0}, "on_each_pair's_order": {"agree": 1, "disagree": 0}, "mean_difference": 0.0055, "mean_absolute_difference_as_percent_of_the_mean_size": 1.1, "mean_absolute_difference_in_changes_between_members_as_percent_of_their_mean_size": 2.0}, "RPBE against PBEsol": {"on_each_member's_sign": {"agree": 2, "disagree": 0}, "on_each_pair's_order": {"agree": 1, "disagree": 0}, "mean_difference": -0.0325, "mean_absolute_difference_as_percent_of_the_mean_size": 6.4, "mean_absolute_difference_in_changes_between_members_as_percent_of_their_mean_size": 4.5}}}, {"quantity": "Ehrlich–Schwoebel barrier, by a hop, in eV", "methods_and_checks": ["Plane-wave PAW in the DFT code. Sites and paths were searched on a learned potential that was corrected to each member's first method, and were converged in every semilocal one, while any hybrid's values are single points. The steps lie only four to six rows apart, and wider terraces weren't tried. That, the slab's thinness and its k-mesh can each move a small value by a large part of itself. An Ehrlich–Schwoebel barrier is the descent's saddle less that of the terrace's hop. Against 5 measured barriers along steps, r²SCAN+rVV10's median error is 35% (0.27 eV), and against 10 measured Ehrlich–Schwoebel barriers it is 0.15 eV (120% of their mean size), with 0.68 eV the worst. PBEsol's are 39% and 136%, and RPBE's 30% and 98%. Always guessing the median measured value would err by 18% and 0.05 eV (44%), so both miss our marks. It was noticed afterwards that one measured descent probably counts from a trap at the step's brink. Counted so, r²SCAN+rVV10's median error falls to 0.10 eV (85%), which still misses. Real steps have kinks, at which descent can be easier."], "members": [{"member": "a B step (with a triangular microfacet) of Ru(0001)", "note": "Its own record lists a doubt."}, {"member": "an A step (with a square microfacet) of Ru(0001)", "note": "Its own record lists a doubt."}]}, {"quantity": "Ehrlich–Schwoebel barrier, by exchange, in eV", "methods_and_checks": ["Plane-wave PAW in the DFT code. Sites and paths were searched on a learned potential that was corrected to each member's first method, and were converged in every semilocal one, while any hybrid's values are single points. The steps lie only four to six rows apart, and wider terraces weren't tried. That, the slab's thinness and its k-mesh can each move a small value by a large part of itself. An Ehrlich–Schwoebel barrier is the descent's saddle less that of the terrace's hop. Against 5 measured barriers along steps, r²SCAN+rVV10's median error is 35% (0.27 eV), and against 10 measured Ehrlich–Schwoebel barriers it is 0.15 eV (120% of their mean size), with 0.68 eV the worst. PBEsol's are 39% and 136%, and RPBE's 30% and 98%. Always guessing the median measured value would err by 18% and 0.05 eV (44%), so both miss our marks. It was noticed afterwards that one measured descent probably counts from a trap at the step's brink. Counted so, r²SCAN+rVV10's median error falls to 0.10 eV (85%), which still misses. Real steps have kinks, at which descent can be easier."], "members": [{"member": "a B step (with a triangular microfacet) of Ru(0001)", "note": "Its own record lists a doubt."}, {"member": "an A step (with a square microfacet) of Ru(0001)", "note": "Its own record lists a doubt."}]}, {"quantity": "energy at the step's foot, from the terrace, in eV", "methods_and_checks": ["Plane-wave PAW in the DFT code. Sites and paths were searched on a learned potential that was corrected to each member's first method, and were converged in every semilocal one, while any hybrid's values are single points. The steps lie only four to six rows apart, and wider terraces weren't tried. That, the slab's thinness and its k-mesh can each move a small value by a large part of itself. It is negative where the step's foot binds the adatom more strongly than the terrace does. It wasn't checked against measurements."], "members": [{"member": "a B step (with a triangular microfacet) of Ru(0001)", "note": "Its own record lists a doubt."}, {"member": "an A step (with a square microfacet) of Ru(0001)", "note": "Its own record lists a doubt."}]}, {"quantity": "adsorption energy at the step's foot, in eV", "methods_and_checks": ["Plane-wave PAW in the DFT code. Sites and paths were searched on a learned potential that was corrected to each member's first method, and were converged in every semilocal one, while any hybrid's values are single points. The steps lie only four to six rows apart, and wider terraces weren't tried. That, the slab's thinness and its k-mesh can each move a small value by a large part of itself. An adsorption energy is from the clean slab and the free atom, and is negative where the atom binds. Against 26 measured adsorption energies of metal atoms, nearly all on metals, r²SCAN+rVV10's median error is 26% (0.53 eV; always guessing the measured median gives 15%), and it binds too strongly in 21. That misses our mark of 10%."], "members": [{"member": "a B step (with a triangular microfacet) of Ru(0001)", "note": "Its own record lists a doubt.", "PBEsol": -8.415, "r²SCAN+rVV10": -8.045, "RPBE": -7.004}, {"member": "an A step (with a square microfacet) of Ru(0001)", "note": "Its own record lists a doubt.", "PBEsol": -8.824, "r²SCAN+rVV10": -8.493, "RPBE": -7.412}], "agreement": {"margin": 0.02, "all methods": {"on_each_member's_sign": {"agree": 2, "disagree": 0}, "on_each_pair's_order": {"agree": 1, "disagree": 0}}, "r²SCAN+rVV10 against PBEsol": {"on_each_member's_sign": {"agree": 2, "disagree": 0}, "on_each_pair's_order": {"agree": 1, "disagree": 0}, "mean_difference": 0.35, "mean_absolute_difference_as_percent_of_the_mean_size": 4.1, "mean_absolute_difference_in_changes_between_members_as_percent_of_their_mean_size": 9.5}, "RPBE against PBEsol": {"on_each_member's_sign": {"agree": 2, "disagree": 0}, "on_each_pair's_order": {"agree": 1, "disagree": 0}, "mean_difference": 1.41, "mean_absolute_difference_as_percent_of_the_mean_size": 16.4, "mean_absolute_difference_in_changes_between_members_as_percent_of_their_mean_size": 0.2}}}]}